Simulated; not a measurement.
{"series": "Ions by the loss of OMe from M(iPr)(OMe)3, in the gas", "what_changes": "the central atom, M", "about": "These values are gathered from the members' own records, and the series may have further members that aren't given here. A pair of members is compared in the methods that have both. The methods disagree on it if two put it in opposite orders, each by more than any stated margin, and it's otherwise too close to tell if one is within that margin. Signs are counted likewise. A percentage is null where the mean size is within the margin. Agreement between methods doesn't show that they're right.", "quantities": [{"quantity": "the threshold at 0 K of dissociative attachment, with the electron on what is lost, in eV", "methods_and_checks": ["A threshold is the least energy that an electron has to bring for the parts at rest, with no barrier or resonance calculated, and a negative one means that the step gives out energy. Single points in PySCF, in a triple-zeta basis with diffuse functions (quadruple zeta for CCSD(T)), on ωB97X-D3(BJ) structures, with a shared spin–orbit shift and, unless the value is vertical, zero-point energy. A member may never have been made. Each ion has the lowest form that any start reached. Other isomers weren't searched for, and may lie lower. Thresholds of attachment aren't checked against measurements."], "members": [{"member": "e⁻ + Ti(iPr)(OMe)3 → Ti(iPr)(OMe)2 + OCH3⁻", "ωB97M-V": 2.84, "PBE0-D3(BJ)": 2.9, "r²SCAN-D4": 3.1, "B2GP-PLYP-D3(BJ)": 3.13}, {"member": "e⁻ + Zr(iPr)(OMe)3 → Zr(iPr)(OMe)2 + OCH3⁻", "ωB97M-V": 3.58, "PBE0-D3(BJ)": 3.48, "r²SCAN-D4": 3.4, "B2GP-PLYP-D3(BJ)": 3.67}, {"member": "e⁻ + Hf(iPr)(OMe)3 → Hf(iPr)(OMe)2 + OCH3⁻", "ωB97M-V": 3.94, "PBE0-D3(BJ)": 3.8, "r²SCAN-D4": 3.79, "B2GP-PLYP-D3(BJ)": 3.99}], "agreement": {"margin": 0.05, "all methods": {"on_each_member's_sign": {"agree": 3, "disagree": 0}, "on_each_pair's_order": {"agree": 3, "disagree": 0}}, "PBE0-D3(BJ) against ωB97M-V": {"on_each_member's_sign": {"agree": 3, "disagree": 0}, "on_each_pair's_order": {"agree": 3, "disagree": 0}, "mean_difference": -0.06, "mean_absolute_difference_as_percent_of_the_mean_size": 2.9, "mean_absolute_difference_in_changes_between_members_as_percent_of_their_mean_size": 18.2}, "r²SCAN-D4 against ωB97M-V": {"on_each_member's_sign": {"agree": 3, "disagree": 0}, "on_each_pair's_order": {"agree": 3, "disagree": 0}, "mean_difference": -0.0233, "mean_absolute_difference_as_percent_of_the_mean_size": 5.7, "mean_absolute_difference_in_changes_between_members_as_percent_of_their_mean_size": 40.0}, "B2GP-PLYP-D3(BJ) against ωB97M-V": {"on_each_member's_sign": {"agree": 3, "disagree": 0}, "on_each_pair's_order": {"agree": 3, "disagree": 0}, "mean_difference": 0.143, "mean_absolute_difference_as_percent_of_the_mean_size": 4.2, "mean_absolute_difference_in_changes_between_members_as_percent_of_their_mean_size": 21.8}}}, {"quantity": "the threshold at 0 K of dissociative ionisation, in eV", "methods_and_checks": ["A threshold is the least energy that an electron has to bring for the parts at rest, with no barrier or resonance calculated, and a negative one means that the step gives out energy. Single points in PySCF, in a triple-zeta basis with diffuse functions (quadruple zeta for CCSD(T)), on ωB97X-D3(BJ) structures, with a shared spin–orbit shift and, unless the value is vertical, zero-point energy. A member may never have been made. Each ion has the lowest form that any start reached. Other isomers weren't searched for, and may lie lower. The check that follows covers only the members that are marked as within it. On 16 measured thresholds of dissociative ionisation (of halomethanes, three hydrides and three carbonyls), ωB97M-V is off by a mean of 0.25 eV (2.1%), which passes the limit of 3% that was set beforehand, as do its trends."], "members": [{"member": "e⁻ + Ti(iPr)(OMe)3 → Ti(iPr)(OMe)2⁺ (rearranged) + OCH3 + 2 e⁻", "note": "Ti(iPr)(OMe)2⁺ has 1 new Ti–C contact at a bonding distance (2.38 Å) and 1 new Ti–H contact at a bonding distance (2.03 Å). So this value isn't comparable with an intact ion's.", "ωB97M-V": 10.41, "PBE0-D3(BJ)": 10.26, "r²SCAN-D4": 10.28, "B2GP-PLYP-D3(BJ)": 10.45}, {"member": "e⁻ + Zr(iPr)(OMe)3 → Zr(iPr)(OMe)2⁺ + OCH3 + 2 e⁻", "ωB97M-V": 10.47, "PBE0-D3(BJ)": 10.3, "r²SCAN-D4": 10.23, "B2GP-PLYP-D3(BJ)": 10.54}, {"member": "e⁻ + Hf(iPr)(OMe)3 → Hf(iPr)(OMe)2⁺ (rearranged) + OCH3 + 2 e⁻", "note": "Hf(iPr)(OMe)2⁺ has 1 new Hf–H contact at a bonding distance (2.37 Å). So this value isn't comparable with an intact ion's.", "ωB97M-V": 10.86, "PBE0-D3(BJ)": 10.66, "r²SCAN-D4": 10.63, "B2GP-PLYP-D3(BJ)": 10.91}], "agreement": {"margin": 0.05, "all methods": {"on_each_member's_sign": {"agree": 3, "disagree": 0}, "on_each_pair's_order": {"agree": 2, "disagree": 0, "too_close_to_tell": 1}}, "PBE0-D3(BJ) against ωB97M-V": {"on_each_member's_sign": {"agree": 3, "disagree": 0}, "on_each_pair's_order": {"agree": 2, "disagree": 0, "too_close_to_tell": 1}, "mean_difference": -0.173, "mean_absolute_difference_as_percent_of_the_mean_size": 1.6, "mean_absolute_difference_in_changes_between_members_as_percent_of_their_mean_size": 11.1}, "r²SCAN-D4 against ωB97M-V": {"on_each_member's_sign": {"agree": 3, "disagree": 0}, "on_each_pair's_order": {"agree": 2, "disagree": 0, "too_close_to_tell": 1}, "mean_difference": -0.2, "mean_absolute_difference_as_percent_of_the_mean_size": 1.9, "mean_absolute_difference_in_changes_between_members_as_percent_of_their_mean_size": 24.4}, "B2GP-PLYP-D3(BJ) against ωB97M-V": {"on_each_member's_sign": {"agree": 3, "disagree": 0}, "on_each_pair's_order": {"agree": 3, "disagree": 0}, "mean_difference": 0.0533, "mean_absolute_difference_as_percent_of_the_mean_size": 0.5, "mean_absolute_difference_in_changes_between_members_as_percent_of_their_mean_size": 6.7}}}, {"quantity": "the threshold at 0 K of dissociative attachment, with the electron on what remains, in eV", "methods_and_checks": ["A threshold is the least energy that an electron has to bring for the parts at rest, with no barrier or resonance calculated, and a negative one means that the step gives out energy. Single points in PySCF, in a triple-zeta basis with diffuse functions (quadruple zeta for CCSD(T)), on ωB97X-D3(BJ) structures, with a shared spin–orbit shift and, unless the value is vertical, zero-point energy. A member may never have been made. Each ion has the lowest form that any start reached. Other isomers weren't searched for, and may lie lower. Thresholds of attachment aren't checked against measurements."], "members": [{"member": "e⁻ + Ti(iPr)(OMe)3 → Ti(iPr)(OMe)2⁻ + OCH3", "note": "The methods disagree on the spin of Ti(iPr)(OMe)2⁻: the singlet is lower in r²SCAN-D4, by up to 0.02 eV. The relaxed Ti(iPr)(OMe)2⁻ is taken as the triplet in every method.", "ωB97M-V": 4.07, "PBE0-D3(BJ)": 4.04, "r²SCAN-D4": 4.32, "B2GP-PLYP-D3(BJ)": 4.51}, {"member": "e⁻ + Zr(iPr)(OMe)3 → Zr(iPr)(OMe)2⁻ + OCH3", "ωB97M-V": 4.77, "PBE0-D3(BJ)": 4.65, "r²SCAN-D4": 4.64, "B2GP-PLYP-D3(BJ)": 4.83}, {"member": "e⁻ + Hf(iPr)(OMe)3 → Hf(iPr)(OMe)2⁻ + OCH3", "ωB97M-V": 5.02, "PBE0-D3(BJ)": 4.88, "r²SCAN-D4": 4.91, "B2GP-PLYP-D3(BJ)": 5.08}], "agreement": {"margin": 0.05, "all methods": {"on_each_member's_sign": {"agree": 3, "disagree": 0}, "on_each_pair's_order": {"agree": 3, "disagree": 0}}, "PBE0-D3(BJ) against ωB97M-V": {"on_each_member's_sign": {"agree": 3, "disagree": 0}, "on_each_pair's_order": {"agree": 3, "disagree": 0}, "mean_difference": -0.0967, "mean_absolute_difference_as_percent_of_the_mean_size": 2.1, "mean_absolute_difference_in_changes_between_members_as_percent_of_their_mean_size": 11.6}, "r²SCAN-D4 against ωB97M-V": {"on_each_member's_sign": {"agree": 3, "disagree": 0}, "on_each_pair's_order": {"agree": 3, "disagree": 0}, "mean_difference": 0.00333, "mean_absolute_difference_as_percent_of_the_mean_size": 3.5, "mean_absolute_difference_in_changes_between_members_as_percent_of_their_mean_size": 40.0}, "B2GP-PLYP-D3(BJ) against ωB97M-V": {"on_each_member's_sign": {"agree": 3, "disagree": 0}, "on_each_pair's_order": {"agree": 3, "disagree": 0}, "mean_difference": 0.187, "mean_absolute_difference_as_percent_of_the_mean_size": 4.0, "mean_absolute_difference_in_changes_between_members_as_percent_of_their_mean_size": 40.0}}}]}